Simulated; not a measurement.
{"formula": "Mg4RhIrGe2", "space_group": "P-6m2", "property": "surface energy and work function", "of": {"face": "(1 0 -1 1)", "terminations": ["half a plane of Mg, with Mg at 0.57 Å, MgGe at 1.13 Å and Ir at 1.70 Å beneath it as cut", "half a plane of Mg, with MgGe at 0.57 Å and Rh at 1.14 Å beneath it as cut"]}, "method": {"name": "r²SCAN on a slab", "program": "dft", "known_error": "In our r²SCAN tests, work functions were 0.2 eV too low on average and up to 0.7 (37 faces of 16 crystals), and five elements' mean surface energies within 21% of measurement; compounds' are untested."}, "notes": ["The surface stress is rough: in our test on one face of a metal, it went from 0.8 to 1.9 N/m with the mesh and the thickness.", "The cut leaves half of one plane on each side, and a face that ends in a whole plane can have very different values.", "The cut breaks 16.0 Mg–Ge (2.86 to 2.87 Å), 9.9 Mg–Mg (2.86 to 2.94 Å), 8.6 Mg–Rh (2.87 to 2.92 Å), 6.2 Mg–Ir (2.86 Å), 2.5 Ir–Ge (2.47 Å) and 2.5 Rh–Ge (2.47 Å) bonds per nm², for the two new faces together.", "The slab's two sides differ, so its energy and stress are their means, and any pair of numbers is in the order of the terminations.", "The slab is bare and stoichiometric. A learned potential (PET-OMat) chose its cut and starting positions, from which r²SCAN relaxed it, with its middle held. A reconstruction may have been missed, and no other thickness was tried.", "The values leave out spin–orbit coupling."], "caution": "Some of these results are doubtful; see the notes after them.", "values": {"mean_surface_energy_J_per_m2": 1.3, "work_function_eV": [3.46, 3.65], "mean_tensile_surface_stress_averaged_over_directions_N_per_m": 1.4, "outer_atoms_move_out_from_slab_middle_A": [{"Mg": -0.25}, {"Mg": -0.2}]}, "structure": {"cell": {"a": 4.271, "c": 8.757}, "sites": [["Mg", "2g", 0, 0, 0.3335], ["Mg", "2h", "1/3", "2/3", 0.1679], ["Rh", "1a", 0, 0, 0], ["Ir", "1d", "1/3", "2/3", 0.5], ["Ge", "1e", "2/3", "1/3", 0], ["Ge", "1f", "2/3", "1/3", 0.5]], "relaxed_in": "r²SCAN", "starting_structure": "a calculated one from the Open Quantum Materials Database", "slab": {"atoms": 48, "thickness_A": 10.2, "surface_cell": {"a": 8.54, "b": 9.74, "gamma": 77.3}}}, "ground_state": {"method": "r²SCAN", "program": "dft", "energy_above_hull_meV_per_atom": 1, "magnetic_order": "none"}, "notes_on_the_results": {"notes": ["The final run, on a finer mesh than the relaxation's, leaves forces of up to 0.12 eV/Å, so the moves are rough.", "Another cut of this face gives 1.31 J/m², as the mean of its two sides."]}, "run_times": {"this_property": ["The learned potential PET-OMat, first guess at the structure, which DFT may not use (8 atoms): 8 s on 4 vCPUs (AMD EPYC).", "The learned potential PET-OMat, screening and relaxations of candidate slabs, 3 runs (at most 112 atoms): from 44 s (1 face) to 6.3 min (13 faces) on 16 vCPUs (AMD EPYC), summing to 8.1 min.", "r²SCAN relaxation in a fixed cell, 5 runs (cell with vacuum): from 20 s (16 atoms, 81 k-points, 4 steps) to 3.0 min (48 atoms, 20 k-points, 6 steps) on 16 vCPUs, summing to 5.6 min.", "r²SCAN single point, 6 runs: from 8 s (16 atoms, 169 k-points, cell with vacuum) to 84 s (48 atoms, 42 k-points, cell with vacuum) on 16 vCPUs, summing to 4.6 min.", "r²SCAN single point, 3 runs (8 atoms): from 42 s (1,352 k-points) to 4.2 min (1,560 k-points) on 4 vCPUs (Intel Xeon), summing to 7.2 min.", "Together these used 5.4 vCPU-hours.", "These runs were for 5 cuts of its faces together."]}}